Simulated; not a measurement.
{"formula": "Sc2HfNi4Ge2Si2", "space_group": "Immm", "property": "relaxed structure and formation energy", "method": {"name": "r²SCAN", "program": "dft", "known_error": "On alloys and other crystals with few anions or none in our tests, it missed measured formation enthalpies by 0.05 eV per atom and volumes by 1.5% on average. Its competing phases and elements may have used any of our builds. Put on one zero, their energies agreed within 0.13 meV per atom in nine of ten, but about one magnetic run in fifty ended in another state."}, "notes": ["A learned potential took the relaxation's first steps, and DFT finished it. No distortion of lower symmetry was looked for, except any that an order of spins or orbitals brings, so the crystal may be unstable against one.", "The values with spin–orbit coupling rest on a further run, with no atom moved. All the others leave it out.", "The hull is built from a list of measured and predicted phases of these elements, in the same method. Most of those were relaxed by a learned potential and then loosely by DFT, which in a few left the potential's cell as it was.", "In our tests the cohesive energies of 22 transition metals missed by 0.4 eV per atom on average, and a compound carries its elements' errors in proportion.", "The states at the Fermi level are averaged over about 0.1 eV.", "Our list of phases has no other structure of this formula, so none was compared."], "values": {"formation_energy_eV_per_atom": -0.826, "energy_above_hull_meV_per_atom": 12, "cohesive_energy_eV_per_atom": 5.38, "band_gap_eV": 0.0, "states_at_fermi_level_per_eV_per_atom": 0.54, "unenhanced_sommerfeld_coefficient_mJ_per_K2_per_mol_of_atoms": 1.27, "density_g_per_cm3": 7.43, "volume_Å3_per_atom": 14.31, "magnetic_order": "none", "formation_energy_with_spin_orbit_eV_per_atom": -0.825, "band_gap_with_spin_orbit_eV": 0.0, "states_at_fermi_level_with_spin_orbit_per_eV_per_atom": 0.54, "dimensions_of_bonding": 3, "is_polar": false, "nearest_neighbours_Å": {"Ni–Si": 2.34, "Ni–Ge": 2.41, "Hf–Ge": 2.72, "Sc–Ni": 2.74}, "neighbours": {"Sc": "6 Ni (2 at 2.74 and 4 at 2.82 Å), 2 Si at 2.75 Å, 4 Ge at 2.83 Å, 1 Sc at 3.26 Å and 2 Hf at 3.61 Å [2 more Si at 3.42 Å]", "Hf": "4 Ge at 2.72 Å, 2 Si at 2.77 Å, 8 Ni at 3.26 Å and 4 Sc at 3.61 Å", "Ni": "3 Si (2 at 2.34 and 1 at 2.35 Å), 1 Ge at 2.41 Å, 3 Ni (1 at 2.53 and 2 at 2.68 Å), 3 Sc (1 at 2.74 and 2 at 2.82 Å) and 2 Hf at 3.26 Å", "Ge": "2 Ni at 2.41 Å, 1 Ge at 2.60 Å, 2 Hf at 2.72 Å and 4 Sc at 2.83 Å", "Si": "6 Ni (4 at 2.34 and 2 at 2.35 Å), 2 Sc at 2.75 Å and 1 Hf at 2.77 Å"}, "shortest_distances_of_other_pairs_Å": {"Hf–Hf": 3.83, "Si–Si": 3.83, "Ge–Si": 3.83}, "lowest_mixture_of_other_formulas": [{"formula": "Sc3Ni4Ge2Si2", "space_group": "Immm", "share_of_atoms": 0.667, "formation_energy_eV_per_atom": -0.853, "structure_is_from": "OQMD"}, {"formula": "Hf3Ni4Ge2Si2", "space_group": "Immm", "share_of_atoms": 0.333, "formation_energy_eV_per_atom": -0.807, "structure_is_from": "OQMD"}], "energy_above_that_mixture_meV_per_atom": 12}, "structure": {"cell": {"a": 3.826, "b": 6.454, "c": 12.75}, "sites": [["Sc", "4i", 0, 0, 0.3723], ["Hf", "2b", 0, 0.5, 0.5], ["Ni", "8l", 0, 0.1962, 0.1815], ["Ge", "4g", 0, 0.2989, 0], ["Si", "4j", 0.5, 0, 0.2175]], "relaxed_in": "r²SCAN", "before_relaxation": {"source": "a calculated one from the Open Quantum Materials Database", "space_group": "Immm", "cell": {"a": 3.849, "b": 6.49, "c": 12.835}, "sites": [["Sc", "4i", 0, 0, 0.3726], ["Hf", "2b", 0, 0.5, 0.5], ["Ni", "8l", 0, 0.1964, 0.1808], ["Ge", "4g", 0, 0.2991, 0], ["Si", "4j", 0.5, 0, 0.2172]]}}, "notes_on_the_results": {"notes": ["The formation energy is relative to hcp Sc (ferromagnetic in r²SCAN, unlike the real metal; the moments lower that metal by about 40 meV per Sc atom), hcp Hf, ferromagnetic fcc Ni, diamond Ge and diamond Si.", "No lower state came from starting with parallel or opposed spins."]}, "run_times": {"relaxation_and_ground_state": ["The learned potential PET-OMat, first guess at the structure, which DFT may not use (11 atoms): 15 s on 4 vCPUs (AMD EPYC).", "r²SCAN single point, 7 runs (11 atoms): from 12 s (192 k-points, light settings) to 27 s (192 k-points, spin-polarised, light settings) on 4 vCPUs (AMD EPYC), summing to 2.4 min.", "r²SCAN single point, 4 runs: from 9 s (11 atoms, 648 k-points) to 18 s (22 atoms, 96 k-points, spin-polarised, light settings) on 16 vCPUs (AMD EPYC), summing to 54 s.", "r²SCAN relaxation (11 atoms, 240 k-points, 5 steps): 11 s on 16 vCPUs (AMD EPYC).", "r²SCAN single point with band energies (11 atoms, 288 k-points, bands at 233 k-points): 13 s on 16 vCPUs (AMD EPYC).", "r²SCAN single point with density of states (11 atoms, 135 k-points, 1,080-point k-mesh for the density of states): 16 s on 16 vCPUs (AMD EPYC).", "r²SCAN+SOC single point with density of states (11 atoms, 135 k-points, 1,080-point k-mesh for the density of states): 35 s on 16 vCPUs (AMD EPYC).", "Together these used 45 vCPU-minutes."]}}